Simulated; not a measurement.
{"formula": "SrSn2Se4", "space_group": "Fdd2", "property": "the gap and the moments in a hybrid functional", "method": {"name": "a hybrid functional, starting from the crystal as relaxed in r²SCAN+rVV10", "program": "dft", "settings": {"hybrid": "B3LYP"}, "run_in": "B3LYP", "as_run": ["The DFT code calculated the crystal as relaxed in r²SCAN+rVV10, with no atom moved, in B3LYP, which has 20% exact exchange at every range, with parameters fitted to molecules."], "in_general": "Bands and any moments are made self-consistent in the hybrid from the ground state's magnetic order, with atoms held and without spin–orbit coupling. The less a crystal screens, the more exact exchange it needs. In our tests against 125 nonmagnetic solids' measured gaps, HSE06 was mostly nearer where PBE0 gave under 5 eV, which averaged 0.5 too wide. PBE0 was nearer above. Beyond 6.5 eV both fell short. The DFT code gives the levels and the moments, and our own scripts find the band edges among them."}, "notes": ["The DFT code calculated the crystal as relaxed in r²SCAN+rVV10, with no atom moved, in B3LYP, which has 20% exact exchange at every range, with parameters fitted to molecules."], "structure": {"cell": {"a": 21.085, "b": 21.079, "c": 15.098}, "sites": [["Sr", "8a", 0, 0, 0], ["Sr", "8a", 0, 0, 0.4777], ["Sr", "16b", 0.0031, 0.2465, 0.9911], ["Sn", "16b", 0.0575, 0.1259, 0.1938], ["Sn", "16b", 0.0856, 0.3764, 0.2714], ["Sn", "16b", 0.1064, 0.3744, 0.7759], ["Sn", "16b", 0.1126, 0.1247, 0.7525], ["Se", "16b", 0.0376, 0.3744, 0.5915], ["Se", "16b", 0.0249, 0.1221, 0.8676], ["Se", "16b", 0.0147, 0.1274, 0.3503], ["Se", "16b", 0.0299, 0.3763, 0.0771], ["Se", "16b", 0.1099, 0.2228, 0.6539], ["Se", "16b", 0.1101, 0.028, 0.6511], ["Se", "16b", 0.1191, 0.2224, 0.1422], ["Se", "16b", 0.1191, 0.0288, 0.1432]], "relaxed_in": "r²SCAN+rVV10", "starting_structure": "a measured one from the Crystallography Open Database"}, "values": {"band_gap_by_B3LYP_in_eV": 2.31}, "notes_on_the_results": {"notes": ["Band gap (B3LYP): 2.31 eV, indirect, from a point near k = (0.28, 0, 0.32) to a point near k = (0, 0, 0.39). At their nearest, the two edges' k-points lie 0.09 Å⁻¹ apart. The least direct gap is 2.34 eV, at a point near k = (0, 0, 0.33). r²SCAN+rVV10's own gap is 1.50 eV, and its least direct gap is 1.53 eV. Here k is in the reciprocal axes of the conventional cell."]}, "run_times": {"this_calculation": ["B3LYP single point with band energies (56 atoms, 4 k-points, bands at 3 k-points): 6.5 min on 32 vCPUs (AMD EPYC)."]}}